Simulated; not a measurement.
{"formula": "InAlCl4", "space_group": "Pnma", "property": "surface energy and band edges", "of": {"face": "(0 0 1)", "termination": "Cl, with Cl at 0.12 Å and 2 Cl at 1.14 Å beneath it as cut"}, "method": {"name": "r²SCAN+rVV10 on a slab, with HSE06 for the band edges that are marked so", "program": "dft", "known_error": "In our tests on ten faces, ionisation energies were on average 0.4 eV off in HSE06 and 0.8 in r²SCAN, and up to 1.1 and 1.7 too low (MgO), and seven faces' affinities 0.3 and 0.4 eV off on average, and up to 0.9 and 1.2; the surface energy is untested."}, "notes": ["The cut breaks 5.5 In–Cl (3.19 to 3.32 Å) bonds per nm², for the two new faces together.", "The slab is bare and stoichiometric. A learned potential (PET-OMat) chose its cut and starting positions, from which r²SCAN+rVV10 relaxed it, with its middle held. A reconstruction may have been missed.", "The remaining notes are on the crystal's structure and ground state.", "The gap of a halide in r²SCAN+rVV10 is typically 25 to 35% too narrow, by our tests."], "caution": "The crystal's structure or ground state is in some doubt; see the notes after the results.", "values": {"surface_energy_J_per_m2": 0.15, "ionisation_energy_eV": 7.33, "electron_affinity_eV": 3.09, "ionisation_energy_hse06_eV": 7.66, "electron_affinity_hse06_eV": 2.81, "gap_at_face_eV": 4.24, "tensile_surface_stress_averaged_over_directions_N_per_m": 0.1, "outer_atoms_move_out_from_slab_middle_A": {"Cl": -0.08}}, "structure": {"cell": {"a": 10.509, "b": 6.948, "c": 9.265}, "sites": [["In", "4c", 0.2013, 0.25, 0.2249], ["Al", "4c", 0.0667, 0.25, 0.6874], ["Cl", "4c", 0.2406, 0.25, 0.566], ["Cl", "4c", 0.4014, 0.25, 0.9473], ["Cl", "8d", 0.0667, 0.0011, 0.8247]], "relaxed_in": "r²SCAN+rVV10", "starting_structure": "a measured one from the Crystallography Open Database", "slab": {"atoms": 72, "thickness_A": 27.8, "surface_cell": {"a": 6.95, "b": 10.51, "gamma": 90.0}}}, "ground_state": {"method": "r²SCAN+rVV10", "program": "dft", "energy_above_hull_meV_per_atom": 0, "magnetic_order": "none"}, "notes_on_the_results": {"notes": ["Another cut of this face gives 0.16 J/m².", "The remaining notes are on the crystal's structure and ground state.", "Its volume ends 5% smaller than in the measured structure from which it began, which is beyond the usual error."]}, "run_times": {"this_property": ["The learned potential PET-OMat, first guess at the structure, which DFT may not use (24 atoms): 12 s on 4 vCPUs (Intel Xeon).", "The learned potential PET-OMat, screening and relaxations of candidate slabs, 4 runs: from 2.1 min (at most 128 atoms, 1 face) to 9.6 min (at most 128 atoms, 12 faces) on 16 vCPUs, summing to 18 min.", "r²SCAN+rVV10 relaxation in a fixed cell, 9 runs (cell with vacuum): from 18 s (48 atoms, 6 k-points, 6 steps) to 3.1 min (120 atoms, 2 k-points, 8 steps) on 16 vCPUs, summing to 9.9 min.", "r²SCAN+rVV10 single point, 14 runs: from 12 s (24 atoms, 36 k-points) to 1.8 min (120 atoms, 6 k-points, cell with vacuum) on 16 vCPUs, summing to 8.1 min.", "r²SCAN+rVV10 single point, 2 runs (24 atoms): 29 s (3×3×3 k-mesh) and 54 s (18 k-points) on 4 vCPUs (Intel Xeon).", "r²SCAN+rVV10 single point with band energies, 4 runs (cell with vacuum): from 62 s (72 atoms, 6 k-points, bands at 14 k-points) to 4.0 min (120 atoms, 6 k-points, bands at 12 k-points) on 16 vCPUs, summing to 8.3 min.", "r²SCAN+rVV10 single point with band energies (24 atoms, 12 k-points, bands at 1 k-point): 26 s on 4 vCPUs (Intel Xeon).", "HSE06 single point with band energies (24 atoms, 12 k-points, bands at 2 k-points): 13 s on 32 vCPUs (AMD EPYC).", "HSE06 single point, 4 runs (cell with vacuum): from 61 s (48 atoms, 4 k-points) to 2.1 min (72 atoms, 2 k-points) on 16 vCPUs (Intel Xeon), summing to 6.4 min.", "Together these used 14 vCPU-hours.", "These runs were for 5 cuts of its faces together."]}}